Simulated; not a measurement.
{"property": "core-level binding energies and their shifts (XPS)", "surface": "β-Si₃N₄(0001) with 6.0 Si–H and 6.0 NH per nm²", "species": "The face's own top atoms, with nothing added.", "structure_from": "r²SCAN+rVV10 in our DFT code relaxed it.", "series": ["Core levels of β-Si₃N₄(0001), changing how the surface is ended"], "slab": "The slab was cut from the bulk crystal, with five atomic planes. Its lowest layers are held at the bulk's places, and their cut bonds are capped with H. Its top was annealed with the learned potential PET-MAD-S 1.6, and r²SCAN+rVV10 then chose among several forms. Here its cell has 45 Si, 60 N and 36 H in all, on 1.50 nm². The crystal's own narrow channels run straight through the slab, to its held back.", "definition": "A binding energy is the energy that takes one electron out of that atom's core shell, with the other electrons relaxed and the nuclei held, as in the main line of an X-ray photoelectron spectrum (XPS). It counts from the clean face's vacuum level, with the substrate's own lines held where they are on the clean face, as spectra are aligned in practice. A measured spectrum counts from the sample's Fermi level, and so lies several eV lower, so it's the distances between the lines here, the substrate's included, that compare with one. A shift is this line less the other, so that a positive one is a higher binding energy. Its initial-state part is the change in the depth of the shell's Kohn–Sham level without a hole, and its final-state part is the rest, which is negative where the hole is better screened. Satellites, multiplets and vibrations are left out.", "method": "Plane-wave PAW DFT in VASP 6.6.1, in r²SCAN, HSE06 and PBEsol, all on that one structure, with a cutoff of 450 eV, real-space projectors, Gaussian smearing of 0.05 eV, the Γ point, and the Coulomb kernel cut off across the vacuum. The PAW files are Si_GW, N_GW and H. Each energy is the difference of two self-consistent total energies, with and without the hole (ΔSCF). The hole is spherical and has no spin, and the rest of the core is frozen. The runs have no spin. The electron leaves the slab. Our own classical correction turns the thin slab, with a hole in every cell, into a thick solid with one hole. It treats the hole as a charge in a layered dielectric (after Komsa and Pasquarello, Phys. Rev. Lett. 110, 095505, 2013), whose permittivity is the slab's own answer to a field in r²SCAN. With a hole the bands' fillings are held, with few or no empty bands, so VASP's warnings of too few bands and of their order are expected. The energy is minimised until a step gains under 3 meV, or for at most 16 steps (twice, if those still gain over 30), in PBEsol from the ground state's orbitals, and then in each other functional from the last one's. That aims at the state which grows out of the ground state, though where the hole pulls an empty level down, electrons can drift into it. Charges are Bader's, from critic2, and count the hole's own. They're only a rough guide to a shift, since a hole makes its atom's basin swell, and the border between two atoms of one element moves easily. A bond here is a distance within about 0.4 Å of the sum of two covalent radii.", "scale": "The calculation gives only differences, so each functional is made to match one measured line of each element, which no shift depends on: Si 2p3/2 at 107.1 eV in SiH4 gas (our estimate from the 107.3 eV that Ozaki et al., 2016 give for Si 2p, which we take for the doublet's centre); N 1s at 405.52 eV in NH3 gas (as given by Jana and Herbert, 2023).", "known_errors": "Our lab check was on OH, water and small molecules on oxides, half of them on TiO₂. r²SCAN missed 14 measured shifts between two lines of one element in one sample by 0.30 eV on average, or 11% of their mean size (HSE06 by 0.31 eV and PBEsol by 0.29 eV), and by 1.1 at most, and had the right sign in 14 of the 14 of 0.2 eV or more. It missed 4 distances between lines of unlike elements by 0.34 eV on average, or 0.16% (HSE06 by 0.26 eV and PBEsol by 0.53 eV), and by 0.5 at most. That met our own marks. It had no case like this one, with such a species on this sort of substrate, so these values' errors may be larger. On the molecules by which we chose the PAW files, r²SCAN's shifts differed on average from those of all-electron PySCF, whose whole core relaxes, by 0.18 eV for Si (7%; 6 molecules; 0.11 eV in the final-state part alone) and 0.04 eV for N (1%; 8 molecules; 0.02 eV in the final-state part alone). In tests on a few insulators and semiconductors, a line moved by 0.03 eV on average and 0.16 at most with the holes twice as far apart, at the same coverage (21 holes, in PBEsol); by 0.03 eV on average and 0.10 at most with a thicker slab (9 holes, in PBEsol); by 0.01 eV on average and 0.08 at most with a finer k-mesh (15 holes, in PBEsol); by 0.03 eV on average and 0.13 at most with a cutoff of 600 eV and exact projectors (9 holes, in r²SCAN). Between our thin slabs of one compound, the distance of the substrate's own lines from each other varies by up to about 0.4 eV (0.7 in SrTiO₃). A line also depends on its structure: bonds 0.02 Å shorter moved one molecule's Hf 4f by 0.22 eV.", "substrate": {"about": "Its own lines are of a hole on one atom near the clean slab's middle, which is only 3 Å under its outermost atoms, moved by their initial-state shifts to the mean of that element's atoms there.", "binding_energy_eV": {"Si 2p3/2": {"r²SCAN": 105.62, "HSE06": 105.61, "PBEsol": 105.51}, "N 1s": {"r²SCAN": 401.48, "HSE06": 401.49, "PBEsol": 401.62}}, "standard_deviation_of_those_atoms'_levels_in_r²SCAN_eV": {"Si": 0.02, "N": 0.11}, "electronic_permittivity_in_the_slab's_middle_in_r²SCAN": 4.1}, "lines": [{"line": "Si 2p3/2", "atom": "Si1", "which_is": "Si bonded to H and 3 N", "atoms_like_it_with_itself": 9, "bond_lengths_ang": {"H": [1.48], "N": [1.71, 1.73, 1.73]}, "height_over_the_clean_face's_outermost_heavy_atom_ang": -0.1, "binding_energy_eV": {"r²SCAN": 105.55, "HSE06": 105.55, "PBEsol": 105.45}, "shifts": [{"from": "the substrate's own line", "eV": {"r²SCAN": -0.07, "HSE06": -0.06, "PBEsol": -0.05}, "initial-state_part_in_r²SCAN_eV": -0.29, "final-state_part_in_r²SCAN_eV": 0.22}], "in_r²SCAN": {"bader_charge_without_and_with_the_hole_e": [2.99, 2.79], "correction_for_the_hole's_images_already_included_eV": 1.87}}, {"line": "N 1s", "atom": "N2", "which_is": "N bonded to H and 2 Si", "atoms_like_it_with_itself": 9, "bond_lengths_ang": {"H": [1.01], "Si": [1.72, 1.72]}, "height_over_the_clean_face's_outermost_heavy_atom_ang": -0.2, "binding_energy_eV": {"r²SCAN": 402.17, "HSE06": 402.16, "PBEsol": 402.24}, "shifts": [{"from": "the substrate's own line", "eV": {"r²SCAN": 0.68, "HSE06": 0.67, "PBEsol": 0.62}, "initial-state_part_in_r²SCAN_eV": 0.28, "final-state_part_in_r²SCAN_eV": 0.4}], "in_r²SCAN": {"bader_charge_without_and_with_the_hole_e": [-1.97, -1.55], "correction_for_the_hole's_images_already_included_eV": 1.86}}, {"line": "Si 2p3/2", "atom": "Si3", "which_is": "Si bonded to 4 N", "atoms_like_it_with_itself": 9, "bond_lengths_ang": {"N": [1.72, 1.73, 1.74, 1.74]}, "height_over_the_clean_face's_outermost_heavy_atom_ang": -1.6, "binding_energy_eV": {"r²SCAN": 105.75, "HSE06": 105.73, "PBEsol": 105.63}, "why_no_shift": "In this thin slab it's one of the atoms that set the substrate's own line.", "in_r²SCAN": {"bader_charge_without_and_with_the_hole_e": [3.09, 3.08], "correction_for_the_hole's_images_already_included_eV": 1.78}}, {"line": "N 1s", "atom": "N4", "which_is": "N bonded to 3 Si", "atoms_like_it_with_itself": 3, "bond_lengths_ang": {"Si": [1.73, 1.73, 1.73]}, "height_over_the_clean_face's_outermost_heavy_atom_ang": 0.0, "binding_energy_eV": {"r²SCAN": 401.46, "HSE06": 401.46, "PBEsol": 401.59}, "shifts": [{"from": "the substrate's own line", "eV": {"r²SCAN": -0.03, "HSE06": -0.03, "PBEsol": -0.03}, "initial-state_part_in_r²SCAN_eV": -0.1, "final-state_part_in_r²SCAN_eV": 0.07}], "in_r²SCAN": {"bader_charge_without_and_with_the_hole_e": [-2.32, -1.73], "correction_for_the_hole's_images_already_included_eV": 1.88}}, {"line": "N 1s", "atom": "N5", "which_is": "N bonded to 3 Si", "atoms_like_it_with_itself": 12, "bond_lengths_ang": {"Si": [1.72, 1.73, 1.73]}, "height_over_the_clean_face's_outermost_heavy_atom_ang": -1.6, "binding_energy_eV": {"r²SCAN": 401.5, "HSE06": 401.51, "PBEsol": 401.63}, "why_no_shift": "In this thin slab it's one of the atoms that set the substrate's own line.", "in_r²SCAN": {"bader_charge_without_and_with_the_hole_e": [-2.32, -1.73], "range_of_the_like_atoms'_initial-state_shifts_from_this_one_eV": [-0.05, 0.0], "correction_for_the_hole's_images_already_included_eV": 1.78}}], "agreement_of_the_functionals": {"shifts_whose_sign_they_agree_on": 1, "shifts_whose_sign_they_disagree_on": 0, "other_shifts_within_0.1_eV_of_zero_in_one_or_more": 2, "their_mean_span": "0.03 eV, or 11% of the shifts' mean size"}, "structure": {"about": "In Å, with z along the outward normal. The atoms with lines are numbered, and the slab's nearest atoms follow.", "cell_ang": [[13.158, 0.0, 0.0], [-6.579, 11.395, 0.0], [0.0, 0.0, 19.0]], "atoms": ["Si1 0.00 0.00 0.00", "N2 -5.87 2.24 -0.05", "Si3 -1.23 3.35 -1.44", "N4 -1.70 -0.25 0.15", "N5 -6.09 4.57 -1.47", "H -5.92 1.68 0.79", "H 0.47 0.79 1.16", "N 0.71 -1.56 -0.05", "Si -6.57 3.75 -2.91", "Si -5.40 1.34 -1.44", "Si -6.58 3.80 0.00", "N -1.78 2.49 -0.05", "Si -5.06 5.95 -1.44", "N -1.91 4.94 -1.47", "N 0.49 0.77 -1.47", "Si -2.33 -1.86 0.00", "Si -2.77 1.09 0.00", "N -1.71 2.54 -2.90", "N 0.49 3.54 -1.33", "H -1.28 2.73 0.79", "H 0.66 -2.12 0.79", "H -1.89 -2.66 1.16", "H -3.69 1.11 1.16", "H -6.11 4.59 1.16", "N -8.28 3.54 0.15", "N -4.04 -1.69 -0.05", "N -6.09 7.34 -1.33", "N -8.28 3.55 -2.90", "N -4.11 5.94 -2.90"]}, "run_times": ["the ground state of a slab in VASP, in PBEsol and then r²SCAN and then HSE06, with its answer to a field (141 atoms): 818 s on 16 vCPUs (Intel Xeon).", "a core hole of a slab in VASP, in PBEsol and then r²SCAN and then HSE06, 7 runs (141 atoms): 549 to 966 s each on 16 vCPUs (AMD EPYC, Intel Xeon)."]}